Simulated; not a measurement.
{"formula": "ZrNiPdZn", "space_group": "F-43m", "property": "Bader charges", "method": {"name": "r²SCAN, with Bader's analysis of the density", "program": "our DFT code", "known_error": "In our tests on over 100 crystals, our DFT code's and VASP's mean charges of an element differed by 0.01 e in the median, and by about 0.3 e at most, in perchlorates, where our DFT code's match a calculation with all the electrons."}, "notes": ["A Bader charge is not an oxidation state: in a salt it's usually smaller, and in an alloy it also counts how the atoms share the space.", "Our own script averages the atoms' charges, and gives any maximum of the density on a bond between two like atoms of a non-metal or metalloid to those atoms.", "Electrons between the atoms, as in an electride, count as an atom's unless the density has a maximum there."], "structure": {"cell": {"a": 6.236}, "sites": [["Zr", "4a", 0, 0, 0], ["Ni", "4c", 0.25, 0.25, 0.25], ["Pd", "4d", 0.75, 0.75, 0.75], ["Zn", "4b", 0.5, 0.5, 0.5]], "relaxed_in": "r²SCAN", "starting_structure": "a calculated one from the Open Quantum Materials Database"}, "values": {"mean_charges_e": {"Zr": 1.66, "Ni": -0.67, "Pd": -1.07, "Zn": 0.08}, "mean_basin_volumes_Å3": {"Zr": 12.9, "Ni": 15.3, "Pd": 19.1, "Zn": 13.3}}, "ground_state": {"method": "r²SCAN", "program": "our DFT code", "energy_above_hull_meV_per_atom": 71, "magnetic_order": "none"}, "run_times": {"this_property": ["Our DFT code, r²SCAN single point with Bader charges (4 atoms, 15×15×15 k-mesh): 14 s on 4 vCPUs (AMD EPYC)."]}}